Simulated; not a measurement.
{"formula": "Mg3Cu8In", "space_group": "P3m1", "property": "relaxed structure and formation energy", "method": {"name": "r²SCAN", "program": "dft", "known_error": "On alloys and other crystals with few anions or none in our tests, it missed measured formation enthalpies by 0.05 eV per atom and volumes by 1.5% on average. Its competing phases and elements may have used any of our builds. Put on one zero, their energies agreed within 0.13 meV per atom in nine of ten, but about one magnetic run in fifty ended in another state."}, "notes": ["A learned potential took the relaxation's first steps, and DFT finished it. No distortion of lower symmetry was looked for, except any that an order of spins or orbitals brings, so the crystal may be unstable against one.", "The hull is built from a list of measured and predicted phases of these elements, in the same method. Most of those were relaxed by a learned potential and then loosely by DFT, which in a few left the potential's cell as it was.", "In our tests the cohesive energies of 22 transition metals missed by 0.4 eV per atom on average, and a compound carries its elements' errors in proportion.", "The states at the Fermi level are averaged over about 0.1 eV.", "A label such as Mg1 counts that element's sites, in the structure's order.", "The formation energy is relative to hcp Mg, fcc Cu and tetragonal In."], "structure": {"cell": {"a": 4.94, "c": 8.01}, "sites": [["Mg", "1a", 0, 0, 0], ["Mg", "1a", 0, 0, 0.3775], ["Mg", "1b", "1/3", "2/3", 0.5012], ["Cu", "1c", "2/3", "1/3", 0.4356], ["Cu", "1c", "2/3", "1/3", 0.9392], ["Cu", "3d", 0.4975, 0.5025, 0.1893], ["Cu", "3d", 0.8355, 0.1645, 0.686], ["In", "1b", "1/3", "2/3", 0.8756]], "relaxed_in": "r²SCAN", "before_relaxation": {"source": "a calculated one from the Alexandria database", "space_group": "P3m1", "cell": {"a": 5.033, "c": 8.012}, "sites": [["Mg", "1a", 0, 0, 0], ["Mg", "1a", 0, 0, 0.3789], ["Mg", "1b", "1/3", "2/3", 0.5017], ["Cu", "1c", "2/3", "1/3", 0.4382], ["Cu", "1c", "2/3", "1/3", 0.9409], ["Cu", "3d", 0.4971, 0.5029, 0.1911], ["Cu", "3d", 0.836, 0.164, 0.6878], ["In", "1b", "1/3", "2/3", 0.8752]]}}, "values": {"formation_energy_eV_per_atom": -0.12, "energy_above_hull_meV_per_atom": 3, "cohesive_energy_eV_per_atom": 3.34, "band_gap_eV": 0.0, "states_at_fermi_level_per_eV_per_atom": 0.36, "unenhanced_sommerfeld_coefficient_mJ_per_K2_per_mol_of_atoms": 0.86, "density_g_per_cm3": 6.83, "volume_Å3_per_atom": 14.1, "magnetic_order": "none", "dimensions_of_bonding": 3, "is_polar": true, "nearest_neighbours_Å": {"Cu–Cu": 2.43, "Mg–Cu": 2.84, "Cu–In": 2.88}, "neighbours": {"Mg1": "12 Cu (3 at 2.88, 3 at 2.89 and 6 at 2.90 Å), 3 In at 3.02 Å and 1 Mg at 3.02 Å", "Mg2": "12 Cu (3 at 2.84 and 9 at 2.89 Å) and 4 Mg at 3.02 Å", "Mg3": "12 Cu (3 at 2.87, 6 at 2.88 and 3 at 2.90 Å), 1 In at 3.00 Å and 3 Mg at 3.02 Å", "Cu1": "6 Cu (3 at 2.45 and 3 at 2.47 Å) and 6 Mg (3 at 2.89 and 3 at 2.90 Å) [icosahedron]", "Cu2": "6 Cu (3 at 2.47 and 3 at 2.49 Å), 3 Mg at 2.89 Å and 3 In at 2.90 Å [icosahedron]", "Cu3": "6 Cu at 2.43 to 2.51 Å, 5 Mg (1 at 2.87, 2 at 2.89 and 2 at 2.90 Å) and 1 In at 2.88 Å [icosahedron]", "Cu4": "6 Cu at 2.44 to 2.50 Å, 4 Mg (1 at 2.84 and 3 at 2.88 Å) and 2 In at 2.90 Å [icosahedron]", "In": "12 Cu (3 at 2.88 and 9 at 2.90 Å) and 4 Mg (1 at 3.00 and 3 at 3.02 Å)"}, "lowest_mixture_of_other_formulas": [{"formula": "MgCu2", "space_group": "Fd-3m", "share_of_atoms": 0.5, "formation_energy_eV_per_atom": -0.126, "structure_is_from": "the Materials Project"}, {"formula": "MgCu4In", "space_group": "F-43m", "share_of_atoms": 0.5, "formation_energy_eV_per_atom": -0.121, "structure_is_from": "the Materials Project"}], "energy_above_that_mixture_meV_per_atom": 3}, "notes_on_the_results": {"notes": ["Another structure of this formula, one from Alexandria in space group R3m, lies 2 meV per atom below the crystal, which counts as a tie, and has nearly the same volume.", "No lower state came from starting with parallel spins."]}, "run_times": {"relaxation_and_ground_state": ["The learned potential PET-MAD, first guess at the structure, which DFT may not use (12 atoms): 11 s on 4 vCPUs (AMD EPYC).", "r²SCAN single point, 5 runs (12 atoms): from 15 s (240 k-points, spin-polarised, light settings) to 65 s (700 k-points) on 4 vCPUs, summing to 2.7 min.", "r²SCAN relaxation, 2 runs (12 atoms, 4 steps): 12 s (700 k-points) and 19 s (288 k-points) on 16 vCPUs.", "r²SCAN single point with band energies (12 atoms, 320 k-points, bands at 173 k-points): 14 s on 16 vCPUs (AMD EPYC).", "Together these used 24 vCPU-minutes."]}}